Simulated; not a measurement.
{"formula": "MnPd4Pt", "space_group": "P2/m", "property": "magnetocrystalline anisotropy and orbital moments", "method": {"name": "r²SCAN with spin–orbit coupling, in the projected form, by second variation, summed by tetrahedra", "program": "dft", "known_error": "On 20 ferromagnetic metals in our tests, given their measured structures and orders, it had the measured easy direction for 16 and the anisotropy constant within a factor of two for 10, but another order can reverse its sign. r²SCAN has no unique form for spins that can tilt. On 60 random magnets with small cells, in the DFT code but with smearing, older PAW data and coarser k-meshes, the spin–orbit part in its multicollinear form, which we trust less, differed from the projected form's by a median of 21%, and had the other sign for 6. In the projected form, second variation came within 10% of self-consistent runs for 56 of the 58 of those that had both."}, "notes": ["With so heavy an element, second variation can be a third off a self-consistent result.", "The anisotropy is for 0 K, and includes the dipolar energy. We haven't tested the orbital moments against measurements.", "An element's sites are numbered as they come in the structure.", "The remaining notes are on the crystal's structure and ground state.", "r²SCAN can give a metal moments that are too large, or that the real one lacks, and can choose the wrong order."], "structure": {"cell": {"a": 4.766, "b": 2.792, "c": 6.724, "beta": 90.09}, "sites": [["Mn", "1a", 0, 0, 0], ["Pd", "2m", 0.3321, 0, 0.671], ["Pd", "2n", 0.1651, 0.5, 0.3304], ["Pt", "1e", 0.5, 0.5, 0]], "relaxed_in": "r²SCAN", "starting_structure": "a calculated one from the Alexandria database"}, "values": {"anisotropy_constant_MJ_per_m3": 1.01, "anisotropy_energy_meV_per_magnetic_atom": 0.57, "easy_axis": "c", "hard_axis": "b", "direction_is_clear_of_the_k_point_error": true, "orbital_moments_μB": {"spins along c": {"Mn": 0.029, "Pd1": 0.001}, "spins along a": {"Mn": 0.02, "Pd1": -0.002}}}, "ground_state": {"method": "r²SCAN", "program": "dft", "energy_above_hull_meV_per_atom": 28, "magnetic_order": "antiferromagnetic"}, "notes_on_the_results": {"notes": ["In the calculated order, spins are opposed in all of the Mn–Mn pairs at 2.79 Å. The real crystal's pattern can be another.", "Spin–orbit coupling is added to the collinear state by second variation. In r²SCAN the spin moments within atomic spheres are Mn ±4.14 μB.", "The easiest direction is c. Spins along a cost 0.57 meV per magnetic atom more, and along b, the hardest, 0.97. The barrier between the first two is K = 1.01 MJ/m³, to within about 0.04 from the k-points and how they are summed.", "In meV per magnetic atom, the energy along a less that along c is made of +0.59 from spin–orbit coupling in second variation with smearing, −0.02 from removing the smearing and +0.00 from the dipolar fields between the atoms (without a sample's shape). Half the change in each element's spin–orbit energy is Mn +0.44, Pd −0.03, Pt +0.15. That splits what two elements cause together equally between them, and would add up to the first part if second order were exact.", "Orbital moments are means over a site's atoms, projected on orthogonalised (Löwdin) atomic orbitals, in second variation, and positive where parallel to the atom's spin.", "The dipolar part is summed over the spin density of the run without spin–orbit coupling. It leaves out each atom's field on itself, taking an atom to be all the points that lie nearest to it.", "In its projected form, r²SCAN sees the spin density only along the direction that is being tested, so a tilt of the spins away from that direction has no exchange field.", "The finest k-mesh has 6,480 points. The directions' energies are summed on it by tetrahedra, which have no smearing but converge more slowly with the k-mesh. The density, the spin and orbital moments and the elements' shares have a Gaussian smearing of 0.1 eV. The PAW data and the cutoff, of 627 eV, are the defaults of the DFT code.", "The remaining notes are on the crystal's structure and ground state.", "The crystal lies 28 meV per atom above another structure of this formula, one built by analogy with a form of MgPd₄Pt, in space group Cmmm."]}, "run_times": {"this_property": ["r²SCAN single point (12 atoms, 240 k-points, spin-polarised): 65 s on 8 vCPUs (Intel Xeon).", "NumPy and SciPy, dipolar sum over the spin density: 10 s on 8 vCPUs (Intel Xeon).", "r²SCAN single point with force-theorem magnetic anisotropy, continued from the converged state, 2 runs (12 atoms, 240 k-points, spin-polarised): 16 min (1,920-point k-mesh for the non-self-consistent bands) and 40 min (6,480-point k-mesh for the non-self-consistent bands) on 8 vCPUs (Intel Xeon).", "Together these used 7.6 vCPU-hours."]}}